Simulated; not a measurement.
{"formula": "MnRhZn6", "space_group": "P-6m2", "property": "Bader charges", "method": {"name": "r²SCAN, with Bader's analysis of the density", "program": "our DFT code", "known_error": "In our tests on over 100 crystals, our DFT code's and VASP's mean charges of an element differed by 0.01 e in the median, and by about 0.3 e at most, in perchlorates, where our DFT code's match a calculation with all the electrons."}, "notes": ["A Bader charge is not an oxidation state: in a salt it's usually smaller, and in an alloy it also counts how the atoms share the space.", "Our own script averages the atoms' charges, and gives any maximum of the density on a bond between two like atoms of a non-metal or metalloid to those atoms.", "Electrons between the atoms, as in an electride, count as an atom's unless the density has a maximum there.", "The remaining notes are on the crystal's structure and ground state.", "r²SCAN can give a metal moments that are too large, or that the real one lacks, and can choose the wrong order."], "values": {"mean_charges_e": {"Mn": 0.41, "Rh": -0.68, "Zn": 0.04}, "mean_basin_volumes_Å3": {"Mn": 12.8, "Rh": 17.6, "Zn": 13.1}}, "structure": {"cell": {"a": 5.395, "c": 4.331}, "sites": [["Mn", "1a", 0, 0, 0], ["Rh", "1d", "1/3", "2/3", 0.5], ["Zn", "3j", 0.5004, 0.4996, 0], ["Zn", "3k", 0.8345, 0.1655, 0.5]], "relaxed_in": "r²SCAN", "starting_structure": "a calculated one from the Alexandria database"}, "ground_state": {"method": "r²SCAN", "program": "our DFT code", "energy_above_hull_meV_per_atom": 27, "magnetic_order": "ferromagnetic"}, "run_times": {"this_property": ["Our DFT code, r²SCAN single point with Bader charges (8 atoms, 972 k-points, spin-polarised): 2.5 min on 4 vCPUs (Intel Xeon)."]}}